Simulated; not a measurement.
{"formula": "Sr2Pd3AuBi4", "space_group": "P-4m2", "property": "orbital make-up of the electronic states", "method": {"name": "r²SCAN+rVV10, with Löwdin's projections of the states", "program": "our DFT code", "known_error": "In our tests on 61 crystals, our DFT code and VASP agreed within 0.05 eV on a centre and 1 point on a share nine times in ten, but another choice of orbitals often changes a share by 10 to 60% of itself, and typically moves a centre by 0.1 eV, or by 0.3 for an early metal's d and 0.7 for a metal's p."}, "notes": ["Our DFT code projects the states on free atoms' orbitals, made orthogonal by Löwdin's method, and our own script averages over energy, so counts and shares are approximate.", "A shell's centre is the mean energy of the middle 80% of its filled states, over all its element's atoms, and its marks are the means around their 10% and 90% points. Its count includes its share of the bonds, so a formally empty shell has one too.", "Energies are from the Fermi level, and states are counted down to −12 eV, or −17 for Bi 6s and Bi 6p. A shell may have gaps between its marks, so its centre is a mean and needn't be a level. Weight in a distant band can pull a mark far out, and the centre too.", "Densities of states are of both spins, and are converged to about 5%, except beside narrow peaks and in dips. Those at the Fermi level are averaged over about 0.1 eV, so beside a steep edge they take in its tail.", "The rest of the states lies in shells that aren't named, such as most elements' outer s, or in no orbital, as between the atoms. Most metals' empty p shells aren't projected on, so their neighbours' counts and shares take in part of that weight.", "The empty d shell of Sr is projected on for the shares, and not for the counts.", "The d shell of Sr is wide enough to take in part of the neighbours' states, so its weight at the Fermi level can be too high.", "These states are calculated without spin–orbit coupling, which would split Au 5d and Bi 6p."], "structure": {"cell": {"a": 4.827, "c": 11.018}, "sites": [["Sr", "2g", 0, 0.5, 0.2367], ["Pd", "1a", 0, 0, 0], ["Pd", "2g", 0, 0.5, 0.6247], ["Au", "1b", 0.5, 0.5, 0], ["Bi", "1c", 0.5, 0.5, 0.5], ["Bi", "1d", 0, 0, 0.5], ["Bi", "2g", 0, 0.5, 0.8675]], "relaxed_in": "r²SCAN+rVV10", "starting_structure": "a calculated one from the Alexandria database"}, "values": {"filled_shells": {"Pd 4d": {"electrons_per_atom": 9.4, "centre_eV": -3.03, "lower_mark_eV": -4.4, "upper_mark_eV": -1.6}, "Au 5d": {"electrons_per_atom": 9.7, "centre_eV": -4.85, "lower_mark_eV": -5.5, "upper_mark_eV": -3.2}, "Bi 6s": {"electrons_per_atom": 1.8, "centre_eV": -11.21, "lower_mark_eV": -12.3, "upper_mark_eV": -5.1}, "Bi 6p": {"electrons_per_atom": 3.7, "centre_eV": -3.1, "lower_mark_eV": -5.5, "upper_mark_eV": -0.6}}, "states_at_the_fermi_level_per_eV_per_atom": 0.41, "mean_states_per_eV_per_atom_in_ranges_from_the_fermi_level": {"−1.5 to 0 eV": 0.53, "−0.3 to 0 eV": 0.4, "0 to 0.3 eV": 0.38, "0 to 1.5 eV": 0.32}, "shares_at_the_fermi_level_percent": {"Bi 6p": 48, "Pd 4d": 20, "Sr 4d": 14, "Bi 6s": 5, "Au 5d": 3, "the rest": 10}, "states_at_the_fermi_level_per_eV_per_atom_of_its_element": {"Sr 4d": 0.29, "Pd 4d": 0.28, "Au 5d": 0.11, "Bi 6s": 0.053, "Bi 6p": 0.49}}, "ground_state": {"method": "r²SCAN+rVV10", "program": "our DFT code", "energy_above_hull_meV_per_atom": 41, "magnetic_order": "none"}, "notes_on_the_results": {"notes": ["Within 1.5 eV of the Fermi level the density of states, per eV and atom and averaged over about 0.1 eV, is highest (0.69) at −1.15 eV. Within 1.5 eV of the Fermi level it is lowest (0.22) at +1.30 eV."]}, "run_times": {"this_property": ["Our DFT code, r²SCAN+rVV10 single point with density of states, 2 runs (10 atoms, 256 k-points, 1,176-point k-mesh for the density of states): 41 to 46 s each on 16 vCPUs (AMD EPYC).", "Of these, the runs added for the analysis of the shells (methods run: r²SCAN+rVV10) used 11 vCPU-minutes.", "Of these, the runs added for the analysis of the Fermi level (methods run: r²SCAN+rVV10) used 12 vCPU-minutes.", "A calculation may also rest on runs that weren't added for it."]}}